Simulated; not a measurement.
{"formula": "Li3InAs2", "space_group": "Ibam", "property": "band gap", "method": {"name": "HSE06, without phonons or spin–orbit coupling, but for the values that name the coupling", "program": "dft", "known_error": "In our tests on 27 semiconductors to which it gave under 1 eV, HSE06 missed the measured gap by 0.2 eV on average."}, "notes": ["In our tests on 16 gaps under 4 eV, HSE06 with the coupling was 0.2 eV narrower than measured on average, and it can be 1 eV narrower in an ionic crystal.", "Coordinates of k are in the reciprocal axes of the conventional cell."], "structure": {"cell": {"a": 5.575, "b": 13.31, "c": 6.476}, "sites": [["Li", "4a", 0, 0, 0.25], ["Li", "8j", 0.2588, 0.3161, 0], ["In", "4b", 0.5, 0, 0.25], ["As", "8j", 0.2467, 0.1213, 0]], "relaxed_in": "r²SCAN", "starting_structure": "a calculated one from the Open Quantum Materials Database"}, "values": {"band_gap_eV": 0.86, "gap_type": "indirect", "valence_top_at": "Γ", "conduction_bottom_at": "zone-boundary point k = (0, 1, 0)", "least_direct_gap_eV": 1.22, "least_direct_gap_at": "zone-boundary point k = (0, 1, 0)", "band_gap_with_spin_orbit_eV": 0.77}, "ground_state": {"method": "r²SCAN", "program": "dft", "energy_above_hull_meV_per_atom": 58, "band_gap_eV": 0.66, "magnetic_order": "none"}, "notes_on_the_results": {"notes": ["The gap with spin–orbit coupling is HSE06's, less the 0.09 eV that the coupling takes from the gap in r²SCAN on this structure."]}, "run_times": {"this_property": ["HSE06 single point with band energies (12 atoms, 75 k-points, bands at 1 k-point): 23 s on 16 vCPUs (Intel Xeon).", "r²SCAN+SOC single point with band energies (12 atoms, 75 k-points, with a search for the band edges over many further k-points): 15 s on 16 vCPUs (Intel Xeon).", "Together these used 10 vCPU-minutes.", "Of these, the runs added for a study of the band edges with spin–orbit coupling (methods run: r²SCAN+SOC) used 4.0 vCPU-minutes.", "A calculation may also rest on runs that weren't added for it."]}}